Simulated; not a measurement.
{"formula": "BaZn3Sn4O12", "space_group": "Im-3", "property": "Bader charges", "method": {"name": "r²SCAN, with Bader's analysis of the density", "program": "our DFT code", "known_error": "In our tests on over 100 crystals, our DFT code's and VASP's mean charges of an element differed by 0.01 e in the median, and by about 0.3 e at most, in perchlorates, where our DFT code's match a calculation with all the electrons."}, "notes": ["A Bader charge is not an oxidation state: in a salt it's usually smaller, and in an alloy it also counts how the atoms share the space.", "Our own script averages the atoms' charges, and gives any maximum of the density on a bond between two like atoms of a non-metal or metalloid to those atoms.", "The values leave out spin–orbit coupling.", "The remaining notes are on the crystal's structure and ground state.", "The gap of an oxide of Zn, Cd, In or tetravalent Sn in r²SCAN is often half the real one."], "structure": {"cell": {"a": 7.794}, "sites": [["Ba", "2a", 0, 0, 0], ["Zn", "6b", 0, 0.5, 0.5], ["Sn", "8c", 0.25, 0.25, 0.25], ["O", "24g", 0, 0.1814, 0.3104]], "relaxed_in": "r²SCAN", "starting_structure": "a calculated one from the Alexandria database"}, "values": {"mean_charges_e": {"Ba": 1.54, "Zn": 1.35, "Sn": 2.57, "O": -1.32}, "mean_basin_volumes_Å3": {"Ba": 19.1, "Zn": 10.1, "Sn": 9.8, "O": 12.3}}, "ground_state": {"method": "r²SCAN", "program": "our DFT code", "energy_above_hull_meV_per_atom": 79, "magnetic_order": "none"}, "run_times": {"this_property": ["Our DFT code, r²SCAN single point with Bader charges (20 atoms, 6×6×6 k-mesh): 26 s on 4 vCPUs (AMD EPYC)."]}}